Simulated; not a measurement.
{"reaction": "Ge(OtBu)4 + H2S → Ge(OtBu)3(SH) + tBuOH", "what": "Exchange of OtBu in tetrakis(tert-butoxy)germane with H2S, in the gas", "ligands": {"OtBu": "tert-butoxo", "SH": "sulfanyl"}, "about": "Each species is calculated as one uncharged molecule in vacuum, in its lowest form found, whatever its form in a real solid, liquid or vapour. Molecules are chosen to fill series, and some have never been made.", "series": ["Exchange of OtBu in M(OtBu)4 with H2S, in the gas", "Exchange of X in GeX4 with H2S, in the gas", "Exchange of OtBu in Ge(OtBu)4 with a co-reactant, in the gas"], "method": {"program": "The DFT code, in Gaussian basis sets, with all electrons and scalar relativity (X2C).", "structures": "Shapes, conformers and spins were searched with the learned potential OrbMol-v2. The lowest few of each spin were then relaxed in PBE0-D3(BJ), which also gave the harmonic vibrations. That used x2c-TZVPPall on C and H, and the energies' basis on other atoms.", "energies": "Single points on those structures, each with a search for lower electronic states, in x2c-TZVPPall (quadruple zeta from K on) with added diffuse functions, and with no counterpoise correction. Open shells are unrestricted, and so is a singlet where that lowers it. Each species has the spin that is lowest in ωB97M-V, which is the main method. ωB97M(2) is a double hybrid.", "thermal_terms": "An ideal gas at 1 bar, of rigid rotors with PBE0-D3(BJ)'s unscaled harmonic vibrations. The entropy of modes under about 100 cm⁻¹ is damped by Grimme's formula. Only one conformer counts, so entropies and free energies of floppy molecules are rough. All the methods share these terms, and the spin–orbit shift.", "charges_and_bond_orders": "Intrinsic charges and spin populations come from the DFT code's own form of intrinsic atomic orbitals, and bond orders are Wiberg–Mayer indices in similar orbitals.", "spin_orbit_coupling": "Only degenerate radicals' first-order lowering is counted, from their PBE0 orbitals, or for a free atom from the DFT code's built-in PBE atom."}, "check_against_measurements": "This reaction counts as unchecked, as the check had too few cases like it. On 30 measured exchange enthalpies (nearly all the mean, per ligand, of replacing all of a centre's halides, methyls or hydrides with HF or water), ωB97M-V is off by a mean of 5 kJ/mol (11%), and passes the marks that were set beforehand.", "check_of_the_search": "Of 139 random reactions that were searched again, with 2.5 times the effort and other random starts, 0 of 263 species and 2 of 32 saddles came out over 4 kJ/mol lower. The largest fall in a barrier was 41 kJ/mol (13%). The reaction enthalpies moved by a mean of 0.1 kJ/mol (0.04%). That leaves out 1 whose repeat hadn't ended.", "products_less_reactants": {"enthalpy_at_298_K_kJ_per_mol": {"ωB97M-V": 8.9, "PBE0-D3(BJ)": -4.0, "r²SCAN-D4": 3.9, "ωB97M(2)": 7.6}, "agreement": "The 4 values disagree on its sign. They span 13 kJ/mol, or 145% of ωB97M-V's.", "its_parts_kJ_per_mol": {"ωB97M-V electronic energy": 1.5, "spin–orbit shift": 0.0, "PBE0-D3(BJ) zero-point energy": 9.5, "heating to 298 K": -2.1}, "PBE0-D3(BJ)_entropy_at_298_K_J_per_mol_K": 54, "ωB97M-V_Gibbs_energy_at_1_bar_kJ_per_mol": {"298 K": -7, "500 K": -20, "700 K": -33}, "D3(BJ)_dispersion's_part_of_PBE0's_value_kJ_per_mol": 11.7}, "barrier": {"path": "One step, in the reactant's spin, in which one molecule of the co-reactant binds to the centre, and passes a hydrogen to the leaving ligand's donor atom. No other mechanism was searched, and one may be faster. Any complex of the two reactants isn't calculated here. Where a Lewis acid meets a base such as NH3 or H2O, the barrier from their complex can be higher by 100 kJ/mol or more.", "search": "It's the lowest found in 48 tries with the learned potential OrbMol-v2, refined in PBE0-D3(BJ). Only the potential's own saddle, which lies close by, was followed downhill to both sides.", "check_against_measurements": "This kind of step is unchecked, as the check had no such case. A check on 9 measured activation energies (of β-hydride elimination from alkyls of B, Al and Ga, and of the decay of SiH4, Si2H6 and GeH4) missed its marks, as only 5 gave a saddle in PBE0. With ωB97M-V added for such saddles, 9 of the same cases give one, and ωB97M-V is off by a mean of 10 kJ/mol (6.3%), and most on Si2H6, whose saddle lies under its products. Its changes between like molecules are 83% off, and too few are clear for a verdict.", "from_the_separate_reactants_to_the_saddle_without_tunnelling": {"enthalpy_at_298_K_kJ_per_mol": {"ωB97M-V": 105.1, "PBE0-D3(BJ)": 90.6, "r²SCAN-D4": 90.8, "ωB97M(2)": 109.7}, "agreement": "The 4 values agree on its sign. They span 19 kJ/mol, or 18% of ωB97M-V's.", "its_parts_kJ_per_mol": {"ωB97M-V electronic energy": 102.1, "spin–orbit shift": 0.0, "PBE0-D3(BJ) zero-point energy": 7.6, "heating to 298 K": -4.6}, "PBE0-D3(BJ)_entropy_at_298_K_J_per_mol_K": -159, "ωB97M-V_Gibbs_energy_at_1_bar_kJ_per_mol": {"298 K": 153, "500 K": 184, "700 K": 215}, "D3(BJ)_dispersion's_part_of_PBE0's_value_kJ_per_mol": -23.4}, "saddle_in_PBE0-D3(BJ)": {"imaginary_wavenumber_cm⁻¹": 153, "breaking": [{"bond": "S–H", "length_Å": 1.782, "order": 0.34}, {"bond": "Ge–O", "length_Å": 1.908, "order": 0.52}], "forming": [{"bond": "O–H", "length_Å": 1.073, "order": 0.53}, {"bond": "Ge–S", "length_Å": 2.874, "order": 0.28}], "moving_hydrogen's_intrinsic_charge_e": 0.31, "centre's_intrinsic_charge_e": 1.53, "atoms_Å": "Ge 0.000 0.000 0.000; C 2.729 -1.454 0.570; C 1.723 -1.541 1.706; C 2.212 -0.720 2.889; C 1.505 -2.988 2.118; O 0.425 -1.056 1.326; H 2.879 -0.417 0.262; H 2.402 -2.034 -0.294; H 3.692 -1.849 0.899; H 1.468 -0.729 3.687; H 2.393 0.312 2.588; H 3.144 -1.133 3.280; H 0.766 -3.040 2.918; H 1.134 -3.572 1.276; H 2.437 -3.433 2.472; C -2.795 -1.166 1.224; C -2.926 -0.067 0.186; C -3.765 1.080 0.732; C -3.545 -0.585 -1.102; O -1.652 0.533 -0.120; H -2.335 -0.781 2.136; H -2.187 -1.986 0.846; H -3.784 -1.553 1.476; H -3.335 1.471 1.655; H -3.818 1.891 0.004; H -4.779 0.738 0.943; H -4.565 -0.927 -0.917; H -2.974 -1.420 -1.504; H -3.581 0.214 -1.845; C 2.332 1.636 -2.430; C 1.111 0.813 -2.776; C 1.359 -0.051 -3.999; C -0.130 1.664 -2.946; O 0.894 -0.148 -1.679; H 3.202 0.990 -2.302; H 2.539 2.336 -3.241; H 2.168 2.190 -1.508; H 0.495 -0.679 -4.219; H 1.550 0.589 -4.861; H 2.228 -0.694 -3.848; H -1.000 1.042 -3.160; H -0.330 2.243 -2.046; H 0.013 2.356 -3.777; C -0.220 2.066 2.451; C 0.461 2.582 1.191; C -0.465 3.536 0.448; C 1.754 3.295 1.559; O 0.852 1.525 0.310; H 0.428 1.379 2.994; H -1.147 1.546 2.207; H -0.466 2.901 3.109; H -1.372 3.018 0.137; H 0.035 3.935 -0.436; H -0.745 4.376 1.087; H 2.428 2.617 2.085; H 2.259 3.650 0.659; H 1.553 4.153 2.203; S -0.609 -2.423 -1.420; H 0.438 -1.081 -1.947; H 0.404 -3.143 -0.918"}}, "rates": {"method": "Transition-state theory for this one path, with no tunnelling or recrossing, for a free precursor molecule in 100 Pa of the co-reactant. It's capped where the step or its reverse would outrun the collisions of hard spheres 5 Å across. Where the two bind by over about 90 kJ/mol, most of the precursor can be held as their complex, and reacts more slowly than this. It's the forward rate alone, in the high-pressure limit, so a small molecule at a reactor's pressure can be far slower, and a surface far faster. The rates aren't checked against measurements, and an error of 10 kJ/mol changes one 8-fold at 300 °C. The methods share their entropies, whose error can be tenfold too, and isn't in the spread.", "200 °C": {"log10_of_the_rate_per_s": {"ωB97M-V": -9.9, "PBE0-D3(BJ)": -8.3, "r²SCAN-D4": -8.3, "ωB97M(2)": -10.4}, "spread_across_methods_in_powers_of_ten": 2.1, "in_ωB97M-V": {"set_by": "the saddle", "ΔH_kJ_per_mol": 105, "log10_of_the_prefactor_of_exp(−ΔH/RT)_per_s": 1.8}}, "300 °C": {"log10_of_the_rate_per_s": {"ωB97M-V": -7.8, "PBE0-D3(BJ)": -6.4, "r²SCAN-D4": -6.5, "ωB97M(2)": -8.2}, "spread_across_methods_in_powers_of_ten": 1.7, "in_ωB97M-V": {"set_by": "the saddle", "ΔH_kJ_per_mol": 106, "log10_of_the_prefactor_of_exp(−ΔH/RT)_per_s": 1.9}}, "400 °C": {"log10_of_the_rate_per_s": {"ωB97M-V": -6.2, "PBE0-D3(BJ)": -5.1, "r²SCAN-D4": -5.1, "ωB97M(2)": -6.6}, "spread_across_methods_in_powers_of_ten": 1.5, "in_ωB97M-V": {"set_by": "the saddle", "ΔH_kJ_per_mol": 107, "log10_of_the_prefactor_of_exp(−ΔH/RT)_per_s": 2.0}}}, "species": [{"species": "Ge(OtBu)4", "name": "tetrakis(tert-butoxy)germane", "formula": "C16H36GeO4", "spin": "singlet", "starts_relaxed": {"by the learned potential": 48, "by DFT, until clearly higher": 2}, "in_PBE0-D3(BJ)": {"bonds_to_the_centre": [{"ligand": "OtBu", "count": 4, "distances_Å": {"Ge–O": 1.751}, "bond_order": 0.79, "relaxed_force_constant_N_per_m": 396, "ligand's_intrinsic_charge_e": -0.4}], "angles_degrees": {"O–Ge–O": [107, 114]}, "centre's_charge_e": {"intrinsic": 1.6, "Bader": 2.5}, "dipole_moment_D": 0.01, "highest_filled_level_eV": -7.69, "orbital_gap_eV": 7.43, "zero_point_energy_kJ_per_mol": 1325.8, "entropy_at_298_K_J_per_mol_K": 731, "strongest_harmonic_infrared_bands_[cm⁻¹,km/mol]": [[992, 784], [1215, 502], [1391, 155], [3051, 208], [3136, 362]], "atoms_Å": "Ge 0.000 0.000 0.000; C 2.989 -1.471 1.115; C 1.565 -1.958 1.336; C 1.429 -2.614 2.700; C 1.153 -2.929 0.241; O 0.688 -0.824 1.383; H 3.273 -0.775 1.907; H 3.071 -0.961 0.155; H 3.689 -2.310 1.128; H 0.402 -2.947 2.860; H 1.686 -1.903 3.486; H 2.092 -3.477 2.781; H 0.118 -3.247 0.375; H 1.248 -2.472 -0.746; H 1.791 -3.814 0.263; C -2.636 -1.238 1.221; C -2.630 -1.036 -0.287; C -3.444 0.192 -0.668; C -3.168 -2.273 -0.986; O -1.294 -0.880 -0.785; H -2.255 -0.355 1.737; H -2.018 -2.093 1.498; H -3.654 -1.419 1.572; H -3.027 1.084 -0.200; H -3.431 0.327 -1.751; H -4.482 0.080 -0.348; H -4.204 -2.459 -0.700; H -2.570 -3.147 -0.722; H -3.124 -2.141 -2.068; C 2.467 1.138 -2.964; C 1.115 0.584 -2.547; C 0.763 -0.647 -3.368; C 0.041 1.652 -2.689; O 1.283 0.196 -1.176; H 3.242 0.384 -2.821; H 2.457 1.432 -4.015; H 2.722 2.011 -2.360; H -0.186 -1.067 -3.033; H 0.681 -0.393 -4.427; H 1.539 -1.406 -3.256; H -0.937 1.266 -2.395; H 0.272 2.518 -2.068; H -0.027 1.980 -3.728; C -0.305 1.940 2.917; C -0.047 2.416 1.495; C -0.726 3.753 1.246; C 1.446 2.525 1.226; O -0.676 1.507 0.580; H 0.146 0.960 3.075; H -1.378 1.865 3.097; H 0.117 2.641 3.640; H -1.802 3.662 1.400; H -0.552 4.081 0.220; H -0.340 4.514 1.926; H 1.947 1.571 1.403; H 1.632 2.826 0.195; H 1.894 3.267 1.889"}}, {"species": "H2S", "name": "hydrogen sulfide", "formula": "H2S", "smiles": "S", "spin": "singlet"}, {"species": "Ge(OtBu)3(SH)", "name": "tris(tert-butoxy)(sulfanyl)germane", "formula": "C12H28GeO3S", "spin": "singlet", "starts_relaxed": {"by the learned potential": 48, "by DFT, until clearly higher": 2}, "in_PBE0-D3(BJ)": {"bonds_to_the_centre": [{"ligand": "OtBu", "count": 3, "distances_Å": {"Ge–O": 1.752}, "bond_order": 0.79, "relaxed_force_constant_N_per_m": 392, "ligand's_intrinsic_charge_e": -0.39}, {"ligand": "SH", "count": 1, "distances_Å": {"Ge–S": 2.21}, "bond_order": 0.91, "relaxed_force_constant_N_per_m": 218, "ligand's_intrinsic_charge_e": -0.2}], "angles_degrees": {"O–Ge–O": [105, 107, 114], "O–Ge–S": [103, 113, 114]}, "centre's_charge_e": {"intrinsic": 1.39, "Bader": 2.26}, "dipole_moment_D": 1.17, "highest_filled_level_eV": -7.36, "orbital_gap_eV": 7.0, "zero_point_energy_kJ_per_mol": 1018.9, "entropy_at_298_K_J_per_mol_K": 667, "strongest_harmonic_infrared_bands_[cm⁻¹,km/mol]": [[988, 540], [1213, 349], [1391, 123], [3049, 99], [3137, 253]], "atoms_Å": "Ge 0.000 0.000 0.000; C -1.788 -0.786 3.513; C -1.781 0.018 2.224; C -2.846 -0.503 1.272; C -1.990 1.497 2.512; O -0.466 -0.167 1.680; H -0.995 -0.439 4.176; H -2.744 -0.678 4.029; H -1.623 -1.843 3.301; H -3.834 -0.417 1.728; H -2.858 0.076 0.346; H -2.669 -1.553 1.033; H -2.964 1.663 2.978; H -1.218 1.858 3.193; H -1.939 2.074 1.589; C -1.074 3.488 -1.702; C -0.836 1.998 -1.884; C 0.471 1.759 -2.624; C -2.000 1.362 -2.629; O -0.791 1.469 -0.551; H -1.996 3.657 -1.145; H -0.250 3.937 -1.146; H -1.155 3.987 -2.669; H 1.310 2.191 -2.077; H 0.430 2.219 -3.613; H 0.661 0.693 -2.758; H -1.836 0.292 -2.763; H -2.117 1.813 -3.616; H -2.927 1.508 -2.071; C 2.801 -0.079 2.106; C 2.601 0.768 0.859; C 2.013 2.124 1.216; C 3.912 0.941 0.112; O 1.750 0.056 -0.055; H 1.851 -0.231 2.619; H 3.497 0.408 2.793; H 3.210 -1.053 1.834; H 1.066 2.015 1.748; H 1.839 2.719 0.319; H 2.701 2.671 1.863; H 3.759 1.534 -0.792; H 4.311 -0.031 -0.179; H 4.648 1.447 0.740; S -0.472 -1.755 -1.257; H 0.794 -2.189 -1.140"}}, {"species": "tBuOH", "name": "tert-butanol", "formula": "C4H10O", "smiles": "CC(C)(C)O", "spin": "singlet"}], "run_times": ["search over shapes, conformers and spins, with the learned potential OrbMol-v2, 4 runs (3 to 57 atoms): 17 to 825 s each on 4 vCPUs (AMD EPYC).", "PBE0-D3(BJ) relaxations and vibrations, in the DFT code (57 atoms): 730 s on 32 vCPUs (AMD EPYC).", "single points in four functionals, with PBE0's charges and bond orders, in the DFT code, 2 runs (57 to 60 atoms): 448 to 527 s each on 32 vCPUs (AMD EPYC, Intel Xeon).", "PBE0-D3(BJ) relaxations and vibrations, in the DFT code, 2 runs (3 to 15 atoms): 8 to 30 s each on 4 vCPUs (AMD EPYC).", "single points in four functionals, with PBE0's charges and bond orders, in the DFT code, 2 runs (3 to 15 atoms): 10 to 38 s each on 4 vCPUs (AMD EPYC).", "PBE0-D3(BJ) relaxations and vibrations, in the DFT code (45 atoms): 1,260 s on 16 vCPUs (AMD EPYC).", "single points in four functionals, with PBE0's charges and bond orders, in the DFT code (45 atoms): 372 s on 16 vCPUs (AMD EPYC).", "search for the saddle point, with the learned potential OrbMol-v2 (60 atoms): 5,311 s on 4 vCPUs (AMD EPYC).", "PBE0-D3(BJ) saddle search and vibrations, in the DFT code (60 atoms): 923 s on 32 vCPUs (Intel Xeon)."]}